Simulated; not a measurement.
{"formula": "InVCl2F", "space_group": "P4/mmm", "property": "band gap", "method": {"name": "HSE06, without phonons or spin–orbit coupling", "program": "dft", "known_error": "In our tests on 44 magnetic insulators of 3d metals, HSE06 missed the measured gap, mostly an edge of absorption, by 0.7 eV on average, and was usually too wide."}, "notes": ["Whether the gap is direct is judged in the zone of the magnetic cell, which is twice as large as the crystal's primitive cell and folds its bands.", "HSE06 can hold up moments and open a false gap in a compound that is really a metal, as many with one d electron or a mixed valence are.", "HSE06 with spin–orbit coupling isn't set up here for magnets.", "Spin–orbit coupling, which is left out, may change this gap.", "The remaining notes are on the crystal's structure and ground state.", "r²SCAN+U can choose the wrong magnetic order, or give one to a crystal that really has none."], "structure": {"cell": {"a": 5.083, "c": 4.082}, "sites": [["In", "1a", 0, 0, 0], ["V", "1d", 0.5, 0.5, 0.5], ["Cl", "2e", 0, 0.5, 0.5], ["F", "1c", 0.5, 0.5, 0]], "relaxed_in": "r²SCAN+U (U = 1 eV on V)", "starting_structure": "a calculated one from the Alexandria database"}, "values": {"band_gap_eV": 2.25, "gap_type": "direct", "least_direct_gap_eV": 2.25, "band_gap_with_spin_orbit_eV": null, "sizes_of_the_largest_moments_within_atomic_spheres_μB": {"V": 2.21}}, "ground_state": {"method": "r²SCAN+U", "program": "dft", "energy_above_hull_meV_per_atom": 66, "band_gap_eV": 1.57, "magnetic_order": "antiferromagnetic"}, "run_times": {"this_property": ["HSE06 single point with band energies (10 atoms, 32 k-points, bands at 1 k-point, spin-polarised): 10 s on 16 vCPUs (AMD EPYC)."]}}